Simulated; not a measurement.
{"formula": "CaMg30NbO32", "space_group": "P4/mmm", "property": "orbital make-up of the electronic states", "method": {"name": "r²SCAN, with Löwdin's projections of the states", "program": "our DFT code", "known_error": "In our tests on 61 crystals, our DFT code and VASP agreed within 0.05 eV on a centre and 1 point on a share nine times in ten, but another choice of orbitals often changes a share by 10 to 60% of itself, and typically moves a centre by 0.1 eV, or by 0.3 for an early metal's d and 0.7 for a metal's p."}, "notes": ["Our DFT code projects the states on free atoms' orbitals, made orthogonal by Löwdin's method, and our own script averages over energy, so counts and shares are approximate.", "A shell's centre is the mean energy of the middle 80% of its filled states, over all its element's atoms, and its marks are the means around their 10% and 90% points. Its count includes its share of the bonds, so a formally empty shell has one too.", "What a shell has below the lowest energy that is counted, as in the 2s bands of N, O and F, is left out, so its count can be short.", "Energies are from the valence-band top, and states are counted down to −12 eV. A shell may have gaps between its marks, so its centre is a mean and needn't be a level. Weight in a distant band can pull a mark far out, and the centre too.", "The shares of the highest filled and the lowest empty state are means over any states that are degenerate with them. Those within 0.3 eV can differ, since a flatter band nearby can outweigh that state.", "The empty d shell of Ca is projected on for the shares, and not for the counts.", "The d shell of Ca is wide enough to take in part of the neighbours' states, so its weight in the filled states can be too high.", "The remaining notes are on the crystal's structure and ground state.", "r²SCAN can choose the wrong magnetic order, or give one to a crystal that really has none."], "caution": "Some of these results are doubtful; see the notes after them.", "values": {"filled_shells": {"Nb 4d": {"electrons_per_atom": 3.9, "centre_eV": -2.38, "lower_mark_eV": -8.0, "upper_mark_eV": 0.0}, "O 2p": {"electrons_per_atom": 5.5, "centre_eV": -6.11, "lower_mark_eV": -8.0, "upper_mark_eV": -4.9}}, "shares_within_0.3_eV_of_the_valence_band_top_percent": {"Nb 4d": 80, "O 2p": 16, "Ca 3d": 1, "the rest": 3}, "shares_within_0.3_eV_of_the_conduction_band_bottom_percent": {"O 2p": 3, "the rest": 97}, "shares_of_the_highest_filled_state_percent": {"Nb 4d": 79, "O 2p": 15, "Ca 3d": 2, "the rest": 3}, "shares_of_the_lowest_empty_state_percent": {"the rest": 100}}, "structure": {"cell": {"a": 8.481, "c": 8.527}, "sites": [["Ca", "1a", 0, 0, 0], ["Mg", "1c", 0.5, 0.5, 0], ["Mg", "1d", 0.5, 0.5, 0.5], ["Mg", "2e", 0, 0.5, 0.5], ["Mg", "2f", 0, 0.5, 0], ["Mg", "4j", 0.2531, 0.2531, 0], ["Mg", "4k", 0.2521, 0.2521, 0.5], ["Mg", "8s", 0.2548, 0, 0.2506], ["Mg", "8t", 0.2505, 0.5, 0.2502], ["Nb", "1b", 0, 0, 0.5], ["O", "2g", 0, 0, 0.2494], ["O", "2h", 0.5, 0.5, 0.2502], ["O", "4i", 0, 0.5, 0.2507], ["O", "4l", 0.2638, 0, 0], ["O", "4m", 0.2632, 0, 0.5], ["O", "4n", 0.2526, 0.5, 0], ["O", "4o", 0.252, 0.5, 0.5], ["O", "8r", 0.2498, 0.2498, 0.2502]], "relaxed_in": "r²SCAN", "starting_structure": "a calculated one from the Materials Project"}, "ground_state": {"method": "r²SCAN", "program": "our DFT code", "energy_above_hull_meV_per_atom": 69, "magnetic_order": "antiferromagnetic"}, "notes_on_the_results": {"notes": ["The rest of the states lies in shells that aren't named, such as most elements' outer s, or in no orbital, as between the atoms. At the conduction-band bottom it is so large that the named shells are a poor description. Most metals' empty p shells aren't projected on, so their neighbours' counts and shares take in part of that weight.", "The remaining notes are on the crystal's structure and ground state.", "The spins lie 8.5 Å or more apart and hardly couple, so they would be paramagnetic at all but the lowest temperatures.", "Without a U, the gap in r²SCAN of a compound with moments on an open d shell can be several times too narrow."]}, "run_times": {"this_property": ["Our DFT code, r²SCAN single point with density of states, 2 runs (128 atoms, 3×3×3 k-mesh, 196-point k-mesh for the density of states, spin-polarised): 27 min each on 16 vCPUs (Intel Xeon).", "Of these, the runs added for the analysis of the shells (methods run: r²SCAN) used 7.2 vCPU-hours.", "Of these, the runs added for the analysis of the band edges (methods run: r²SCAN) used 7.2 vCPU-hours.", "A calculation may also rest on runs that weren't added for it."]}}